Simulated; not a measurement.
{"material": "SrSi on InGaAs₂(001)", "family": "metallic compounds on III–V and II–VI semiconductors", "design": {"semiconductor": "InGaAs2", "face": "(001)", "contact": "SrSi"}, "name": "SrSi on InGaAs₂(001)", "semiconductor": "InGaAs2", "semiconductor_face": "(001)", "contact": "SrSi", "contact_structure": "relaxed from COD 1538529", "contact_space_group": "Cmcm", "spin": "none, so any magnetic order is left out", "terminating_element": null, "segregated_element": null, "method": "Periodic cells of alternating semiconductor and contact, each with two interfaces and its own orientation of the contact, which takes the strain. The learned potential PET-MAD chose each cell's endings and arrangement. Our DFT code then relaxed all but the semiconductor's middle in r²SCAN (PAW, 480 eV). A barrier joins r²SCAN's Fermi level to the bulk's HSE06 band edges through the electrostatic potential in that middle, with spin–orbit coupling in the valence edge. It and the interface energy are means of the cell's two interfaces. The interface energy is against the bulk semiconductor and the strained contact, whose strain energy is the learned potential's, at the chemical potentials given, which are in the middle of any range that is left free, and against the pure element for any added atoms. That with no reservoir has each cell at the potentials that favour it least, of those that the two crystals allow with the difference between the two mixed elements held as given. A relaxation has settled once its forces are under 0.12 eV/Å and the next step promises under 0.03 eV, or once they are under 0.35 eV/Å and two steps have gained under 0.03 eV.", "check_against_measurements": {"summary": "This method failed its comparison with measurements on such contacts. Against 47 published barriers of cleanly laid contacts on III–V crystals, nearly all pure metals and two on an antimony-covered face, it was 0.30 eV off (root mean square), and 0.19 eV too low on average. The difference between two contacts on one crystal was 0.22 eV off, which is worse than the 0.17 eV of predicting none, though the difference between two semiconductors under one metal did beat that. These compounds, the ordered alloys and interface energies are unchecked. So these values are this method's, and aren't known to be a real contact's.", "properties": {}}, "notes": ["arsenic's chemical potential is against its layers as r²SCAN relaxed them, which lie much further apart than in grey arsenic", "every interface is clean and at 0 K; the search lets the outer 3 to 4 Å of each crystal mix, which for a reactive metal can take up most or all of the contact, as that may be only 11 Å thick", "the search is short and can miss the lowest arrangement, and the barriers have no image lowering or band bending", "the k-mesh is shifted to leave out the zone's centre, so states at a band's very edge aren't sampled; a negative barrier means that the Fermi level lies in the band, and its size is rough", "VASP supplied the band edges' small steps from the k-mesh to the true extrema, and the spin–orbit shift", "the two mixed elements' chemical potentials differ as the energies of formation of InAs and GaAs do, or as nearly as the contact allows", "InGaAs₂ is an ordered crystal, which stands for the alloy with equal parts"], "caution": "Some of these results are doubtful; see the notes after them.", "electron_barrier_eV": -0.58, "hole_barrier_eV": 1.1, "hse06_band_gap_eV": 0.52, "interface_energy_J_per_m2": -0.86, "interface_energy_with_no_reservoir_J_per_m2": -0.26, "values_are": "means over the cells", "cells_without_a_result": 0, "barrier_standard_error_eV": 0.21, "barrier_standard_error_is": "from the difference between a cell's two interfaces", "chemical_potentials_against_the_elements_eV": {"In": -0.36, "Ga": -0.49, "As": -0.36, "Sr": -0.55, "Si": -0.55}, "cells": [{"contact_face": "(001)", "contact_strains_percent": [1.7, -6.8], "area_angstrom2": 51.8, "formula": "As27Ga12In12Si12Sr17", "electron_barrier_eV": -0.58, "hole_barrier_eV": 1.1, "interface_energy_J_per_m2": -0.86, "rough_electron_barriers_at_the_semiconductors_upper_and_lower_faces_from_the_field_in_its_middle_eV": [-0.79, -0.37], "k_mesh": [6, 4, 1], "largest_force_eV_per_angstrom": 0.087, "relaxation_settled": true, "thickest_mixed_layer_angstrom": 5.0, "contact_atoms": 29, "contact_atoms_over_3.6_angstrom_from_the_semiconductors": 18, "structure_from_the_learned_potential": {"lattice_angstrom": [[4.154, 4.154, 0.0], [-8.308, 4.154, 0.0], [-1.382, -1.299, 41.239]], "species": ["Sr", "Si", "Si", "Sr", "Si", "Sr", "Sr", "Sr", "As", "As", "As", "In", "In", "In", "As", "As", "As", "Ga", "Ga", "Ga", "As", "As", "As", "In", "In", "In", "As", "As", "As", "Ga", "Ga", "Ga", "As", "As", "As", "In", "In", "In", "As", "As", "As", "Ga", "Ga", "Ga", "As", "As", "As", "In", "In", "In", "As", "As", "As", "Sr", "Ga", "Ga", "Sr", "As", "As", "Sr", "Ga", "Sr", "Sr", "As", "Si", "Sr", "Si", "Si", "Si", "Si", "Sr", "Sr", "Si", "Si", "Sr", "Sr", "Si", "Si", "Sr", "Sr"], "cartesian_positions_angstrom": [[-2.316, 1.686, -16.356], [0.623, 2.789, -16.382], [-3.189, 4.819, -16.332], [-6.188, 3.8, -16.099], [-0.944, 4.468, -15.487], [-4.123, 6.08, -13.199], [0.021, 2.27, -13.134], [-0.005, 6.181, -12.844], [-6.286, 4.142, -12.183], [2.182, 4.186, -12.059], [-2.103, 4.152, -11.849], [-6.214, 6.241, -10.333], [-2.135, 6.251, -10.212], [-2.026, 2.065, -10.184], [0.063, 2.07, -8.663], [-0.009, 6.238, -8.676], [-4.201, 6.25, -8.656], [-4.146, 4.153, -7.29], [0.003, 0.01, -7.267], [0.0, 4.163, -7.292], [-6.221, 4.15, -5.929], [2.075, 4.161, -5.93], [-2.073, 4.152, -5.934], [-2.077, 6.231, -4.323], [2.077, 2.077, -4.323], [-2.077, 2.077, -4.323], [0.0, 6.231, -2.726], [-4.154, 6.231, -2.726], [0.0, 2.077, -2.726], [-4.154, 4.154, -1.363], [0.0, 0.0, -1.363], [0.0, 4.154, -1.363], [-6.231, 4.154, 0.0], [2.077, 4.154, 0.0], [-2.077, 4.154, 0.0], [-2.077, 6.231, 1.597], [2.077, 2.077, 1.597], [-2.077, 2.077, 1.597], [0.0, 6.231, 3.195], [-4.154, 6.231, 3.195], [0.0, 2.077, 3.195], [-4.154, 4.154, 4.557], [0.0, 0.0, 4.557], [0.0, 4.154, 4.557], [-6.224, 4.193, 5.956], [2.076, 4.167, 5.932], [-2.082, 4.093, 5.947], [-2.046, 6.209, 7.442], [2.056, 2.141, 7.54], [-2.088, 2.026, 7.576], [-4.144, 6.296, 9.181], [0.007, 6.13, 9.262], [-0.025, 2.082, 9.373], [-6.063, 4.178, 10.356], [3.31, 4.068, 10.589], [0.873, 4.162, 10.674], [-2.263, 4.204, 10.549], [-3.844, 7.868, 12.776], [-0.124, 4.517, 13.011], [-1.554, 1.828, 13.778], [-4.31, 3.172, 12.944], [-6.183, 5.914, 14.192], [-2.528, 5.97, 14.778], [-4.197, 3.511, 15.357], [-4.591, 7.938, 16.225], [0.637, 4.746, 16.532], [-0.572, 1.883, 16.837], [-3.488, 6.622, 17.934], [-1.303, 6.367, 18.907], [3.111, 4.379, 18.616], [-2.705, 3.602, 18.388], [-6.259, 5.31, 18.298], [-4.817, 3.542, 20.816], [-0.474, 1.473, 20.738], [-3.661, 6.684, 20.957], [0.625, 4.574, 20.629], [-1.143, 6.474, 22.88], [2.959, 4.371, 22.82], [-2.292, 3.333, 22.632], [-6.486, 5.393, 22.978]]}, "structure_relaxed_in_r2scan": {"lattice_angstrom": [[4.154, 4.154, 0.0], [-8.308, 4.154, 0.0], [-1.422, -1.312, 41.252]], "species": ["Sr", "Si", "Si", "Sr", "Si", "Sr", "Sr", "Sr", "As", "As", "As", "In", "In", "In", "As", "As", "As", "Ga", "Ga", "Ga", "As", "As", "As", "In", "In", "In", "As", "As", "As", "Ga", "Ga", "Ga", "As", "As", "As", "In", "In", "In", "As", "As", "As", "Ga", "Ga", "Ga", "As", "As", "As", "In", "In", "In", "As", "As", "As", "Sr", "Ga", "Ga", "Sr", "As", "As", "Sr", "Ga", "Sr", "Sr", "As", "Si", "Sr", "Si", "Si", "Si", "Si", "Sr", "Sr", "Si", "Si", "Sr", "Sr", "Si", "Si", "Sr", "Sr"], "cartesian_positions_angstrom": [[-2.307, 1.651, -16.362], [0.644, 2.721, -16.338], [-3.19, 4.791, -16.291], [-6.192, 3.799, -16.183], [-0.936, 4.421, -15.467], [-4.125, 6.069, -13.27], [0.019, 2.291, -13.159], [-0.001, 6.192, -12.919], [-6.287, 4.141, -12.108], [2.186, 4.189, -11.99], [-2.101, 4.162, -11.814], [-6.213, 6.233, -10.332], [-2.135, 6.268, -10.222], [-2.032, 2.065, -10.19], [0.058, 2.073, -8.645], [-0.011, 6.239, -8.658], [-4.196, 6.245, -8.637], [-4.146, 4.15, -7.292], [-0.002, 0.008, -7.276], [-0.002, 4.163, -7.297], [-6.226, 4.15, -5.92], [2.073, 4.163, -5.92], [-2.074, 4.153, -5.922], [-2.077, 6.231, -4.323], [2.077, 2.077, -4.323], [-2.077, 2.077, -4.323], [0.0, 6.231, -2.726], [-4.154, 6.231, -2.726], [0.0, 2.077, -2.726], [-4.154, 4.154, -1.363], [0.0, 0.0, -1.363], [0.0, 4.154, -1.363], [-6.231, 4.154, 0.0], [2.077, 4.154, 0.0], [-2.077, 4.154, 0.0], [-2.077, 6.231, 1.597], [2.077, 2.077, 1.597], [-2.077, 2.077, 1.597], [0.0, 6.231, 3.195], [-4.154, 6.231, 3.195], [0.0, 2.077, 3.195], [-4.154, 4.154, 4.557], [0.0, 0.0, 4.557], [0.0, 4.154, 4.557], [-6.225, 4.178, 5.93], [2.075, 4.17, 5.909], [-2.082, 4.106, 5.919], [-2.043, 6.204, 7.455], [2.039, 2.134, 7.526], [-2.079, 2.039, 7.57], [-4.152, 6.318, 9.123], [0.011, 6.16, 9.226], [-0.022, 2.112, 9.334], [-6.05, 4.204, 10.37], [3.317, 4.107, 10.549], [0.889, 4.205, 10.642], [-2.281, 4.226, 10.574], [-3.892, 7.873, 12.699], [-0.102, 4.527, 12.945], [-1.546, 1.819, 13.87], [-4.312, 3.088, 12.885], [-6.152, 5.866, 14.208], [-2.535, 5.992, 14.79], [-4.182, 3.497, 15.322], [-4.527, 7.934, 16.222], [0.637, 4.746, 16.598], [-0.575, 1.88, 16.896], [-3.479, 6.634, 17.962], [-1.319, 6.361, 18.964], [3.118, 4.396, 18.641], [-2.677, 3.592, 18.446], [-6.236, 5.292, 18.254], [-4.82, 3.567, 20.848], [-0.517, 1.488, 20.766], [-3.683, 6.684, 20.959], [0.615, 4.575, 20.655], [-1.144, 6.446, 22.893], [2.964, 4.354, 22.855], [-2.309, 3.329, 22.666], [-6.492, 5.384, 22.951]]}}], "notes_on_the_results": {"notes": ["in cell 1 the two interfaces together are rich in the semiconductor's anions, as the search could choose among a face's endings and add atoms; a real contact with fewer to draw on could have another barrier", "at electron barriers under 0.17 eV the Fermi level is inside r²SCAN's own conduction band, whose electrons may hold the barrier up", "in its cell the two crystals have mixed, so the interface isn't abrupt: the barrier there is that of the mixed layer found, and not of the contact's own crystal and face, and the interface energy includes the heat of that reaction, as far as this thin cell and short search let it go", "the search could add or remove atoms at the chemical potentials given, as if from a reservoir, and the interface energy includes what that gained; had the two crystals been their only source, with pure elements left over or the alloy's proportions shifted, the same cells would give −0.26 J/m², or less if those elements reacted in turn", "along (001) this ordered alloy is a stack of pure planes, and the search tried only three of each face's four endings, so which parent compound's layer meets the contact, and a surplus of up to a plane, may come from that limit or from only a slight preference", "the calculated gap is 0.2 to 0.4 eV narrower than the measured one"]}, "run_times": ["structure search with the learned potential PET-MAD, 4 runs (78 to 149 atoms): 335 to 557 s each on 16 vCPUs (AMD EPYC).", "r²SCAN relaxation in our DFT code (80 atoms): 89 s on 16 vCPUs (AMD EPYC).", "r²SCAN single point in our DFT code (80 atoms): 374 s on 16 vCPUs (AMD EPYC)."]}